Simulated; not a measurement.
{"formula": "NaYVO4F", "space_group": "C2/m", "property": "effective masses", "method": {"name": "r²SCAN without spin–orbit coupling or phonons, as the bare bands' conductivity masses, averaged over each edge's carriers at 300 K", "program": "The DFT code and BoltzTraP2 26.3.1", "known_error": "We have no test on bands as narrow as its holes', whose masses depend strongly on the functional, and whose real carriers often hop as small polarons, while in our tests the electrons' masses of 12 semiconductors were 8% off HSE06's."}, "notes": ["A carrier's mass is the harmonic mean over directions.", "The distance to the next band is the least at one k-point, among the states within 0.1 eV of the edge.", "Coordinates of k are in the reciprocal axes of the conventional cell.", "The remaining notes are on the crystal's structure and ground state.", "In a chromate or an alkali metal's vanadate, the gap in r²SCAN can be too wide, as four were by 15 to 23% in our tests."], "caution": "Some of these results are doubtful; see the notes after them.", "structure": {"cell": {"a": 9.207, "b": 7.172, "c": 6.683, "beta": 106.68}, "sites": [["Na", "4g", 0, 0.2034, 0], ["Y", "4i", 0.2131, 0, 0.6094], ["V", "4i", 0.3465, 0, 0.2215], ["O", "4i", 0.2326, 0, 0.9724], ["O", "4i", 0.4683, 0, 0.7764], ["O", "8j", 0.1974, 0.3137, 0.648], ["F", "4i", 0.02, 0, 0.3139]], "relaxed_in": "r²SCAN", "starting_structure": "a calculated one from the Open Quantum Materials Database"}, "values": {"electron_mass_mₑ": 1.9, "electron_masses_by_direction_mₑ": {"at 2° from [10−1]": 1.5, "along b": 2.0, "at 20° from [101]": 2.6}, "electron_density_of_states_mass_mₑ": 1.9, "effective_density_of_conduction_states_at_300_K_per_cm3": 6.6e+19, "conduction_bottom_at": "zone-boundary point k = (0, 0, 0.5)", "distance_to_the_next_conduction_band_eV": 0.32, "hole_mass_mₑ": 9.0, "hole_masses_by_direction_mₑ": {"at 8° from the normal to the ab plane": 5.5, "along b": 11, "at 8° from a": 16}, "hole_density_of_states_mass_mₑ": 21, "effective_density_of_valence_states_at_300_K_per_cm3": 2.4e+21, "valence_top_at": "near k = (0.68, 0.1, 0.19)", "distance_to_the_next_valence_band_eV": 0.0}, "ground_state": {"method": "r²SCAN", "program": "dft", "energy_above_hull_meV_per_atom": 37, "magnetic_order": "none"}, "notes_on_the_results": {"notes": ["HSE06 puts the valence top near k = (0.13, 0, 0.24), so the holes' masses may differ from these."]}, "run_times": {"this_property": ["r²SCAN single point with band energies, 5 runs (16 atoms, 48 k-points): from 7 s (bands at 320 k-points) to 17 s (bands at 295 k-points) on 16 vCPUs, summing to 59 s.", "r²SCAN single point with band energies (16 atoms, 48 k-points, bands at 1 k-point): 10 s on 4 vCPUs (Intel Xeon).", "BoltzTraP2, band interpolation and Boltzmann transport (16 atoms, 8 bands, 589 irreducible k-points): 10 s on 4 vCPUs (Intel Xeon).", "Together these used 17 vCPU-minutes."]}}